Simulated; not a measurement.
{"formula": "Ca4PBr5", "space_group": "C2/m", "property": "Bader charges", "method": {"name": "r²SCAN+rVV10, with Bader's analysis of the density", "program": "our DFT code", "known_error": "In our tests on over 100 crystals, our DFT code's and VASP's mean charges of an element differed by 0.01 e in the median, and by about 0.3 e at most, in perchlorates, where our DFT code's match a calculation with all the electrons."}, "notes": ["A Bader charge is not an oxidation state: in a salt it's usually smaller, and in an alloy it also counts how the atoms share the space.", "Our own script averages the atoms' charges, and gives any maximum of the density on a bond between two like atoms of a non-metal or metalloid to those atoms.", "The remaining notes are on the crystal's structure and ground state.", "The gap of a halide in r²SCAN+rVV10 is typically 25 to 35% too narrow, by our tests."], "structure": {"cell": {"a": 18.087, "b": 4.183, "c": 8.185, "beta": 105.25}, "sites": [["Ca", "4i", 0.1613, 0, 0.1012], ["Ca", "4i", 0.4975, 0, 0.7637], ["P", "2a", 0, 0, 0], ["Br", "2c", 0, 0, 0.5], ["Br", "4i", 0.3309, 0, 0.1521], ["Br", "4i", 0.3304, 0, 0.655]], "relaxed_in": "r²SCAN+rVV10", "starting_structure": "a calculated one from the Alexandria database"}, "values": {"mean_charges_e": {"Ca": 1.51, "P": -2.03, "Br": -0.8}, "mean_basin_volumes_Å3": {"Ca": 13.9, "P": 38.1, "Br": 40.5}}, "ground_state": {"method": "r²SCAN+rVV10", "program": "our DFT code", "energy_above_hull_meV_per_atom": 3, "magnetic_order": "none"}, "run_times": {"this_property": ["Our DFT code, r²SCAN+rVV10 single point with Bader charges (10 atoms, 135 k-points): 10 s on 16 vCPUs (Intel Xeon)."]}}